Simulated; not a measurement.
{"material": "amorphous Zr₀.₈Si₀.₂O₂ on InP", "family": "amorphous insulators on silicon, germanium and other cubic channels", "design": {"channel": "InP", "host": "Zr", "guest": "Si", "share": 0.2, "nitrogen": 0}, "what": "one cell of amorphous Zr₀.₈Si₀.₂O₂", "formula": "Zr28O70Si7", "method": "Quenched from the melt with the learned potential PET-MAD, which also gave the vibrations, and relaxed with its cell in r²SCAN (our DFT code). The gap with vibrations is from one snapshot, so its difference from the gap at rest is noisy. A gap is at Γ. It passes over one filled level for every 20 anions, and up to as many empty ones that are spread over fewer than ten atoms. The optical permittivity is from r²SCAN in VASP.", "check_against_measurements": {"summary": "This method failed its check, against internal photoemission from one group on 12 channels and photoemission from seven groups on silicon. Between channels, a change in the insulator's conduction edge over the channel's valence edge was 0.68 eV off (root mean square), where 0.5 was allowed and predicting no change gives 0.70. A change of insulator was 0.69 eV off for electrons, against 0.64, and 0.87 for holes, against 0.92. Without silica, both were about twice as far off as predicting no change. Against internal photoemission, the conduction edges of insulators other than silica lay 0.5 eV too low on silicon, on average, and 0.5 eV too high on germanium. Barriers for holes were 0.7 eV too high on average, and Al₂O₃'s and HfO₂'s on silicon 0.9 to 2.3 eV too high. Nine of the alloy channels weren't compared, SiGe among them. The channel's gap, which the barrier for electrons subtracts, is unchecked, as are the density, the permittivity and the bonds.", "properties": {}}, "caveats": ["By our own rule, a cell is partly crystallised if its cations' strongest Bragg peak is over half a perfect crystal's. Glassy ones have 0.15 to 0.4 of it, and some lie between.", "The hybrid's gaps of these glasses can miss those of real films by about 2 eV either way. Silica's is 9.9 eV against a measured 8.9 (Afanas'ev and Stesmans, 2000)."], "quench_ps": 13.8, "partly_crystallised": false, "density_g_cm3": 4.665, "optical_permittivity_zz": 4.029, "gap_ev": {"r2scan": 4.486, "hse06": 5.59, "dielectric_dependent_pbe0": 6.344, "dielectric_dependent_pbe0_with_vibrations": 5.968}, "cations": {"Si": {"anions_around": 4.143, "median_bond_angstrom": 1.642}, "Zr": {"anions_around": 6.5, "median_bond_angstrom": 2.132}}, "largest_force_left_ev_angstrom": 0.052, "structure_from_learned_potential": {"lattice_angstrom": [[11.158, 0.0, 0.0], [0.0, 11.158, 0.0], [0.0, 0.0, 11.158]], "sites_fractional": [["O", 0.2071, 0.0073, 0.0608], ["Zr", 0.0293, 0.9911, 0.6102], ["Zr", 0.3498, 0.9562, 0.172], ["O", 0.0741, 0.7476, 0.4018], ["Si", 0.1432, 0.7736, 0.815], ["O", 0.0302, 0.3911, 0.3295], ["O", 0.4121, 0.3619, 0.1407], ["Si", 0.7998, 0.1887, 0.0836], ["O", 0.4152, 0.6337, 0.7573], ["O", 0.7235, 0.5053, 0.7472], ["Zr", 0.8888, 0.7539, 0.4225], ["O", 0.2972, 0.4646, 0.3081], ["O", 0.7938, 0.7482, 0.7672], ["Zr", 0.8272, 0.4324, 0.4042], ["O", 0.1078, 0.5896, 0.1967], ["O", 0.27, 0.6409, 0.4448], ["O", 0.1146, 0.1625, 0.2365], ["O", 0.6752, 0.2861, 0.6833], ["O", 0.8888, 0.55, 0.0272], ["Zr", 0.4138, 0.7042, 0.9425], ["O", 0.8421, 0.0857, 0.1836], ["O", 0.6546, 0.4464, 0.4054], ["Zr", 0.0001, 0.4292, 0.1383], ["O", 0.7798, 0.7385, 0.0418], ["O", 0.0976, 0.8902, 0.7413], ["O", 0.3107, 0.5112, 0.9442], ["O", 0.2062, 0.8595, 0.2362], ["Zr", 0.5144, 0.2678, 0.0195], ["O", 0.4401, 0.8636, 0.0485], ["O", 0.3094, 0.7859, 0.5954], ["O", 0.1752, 0.3755, 0.1213], ["Zr", 0.4124, 0.8727, 0.7085], ["Zr", 0.2558, 0.2696, 0.5957], ["Zr", 0.582, 0.8479, 0.3989], ["O", 0.7477, 0.0517, 0.588], ["O", 0.1808, 0.4567, 0.548], ["O", 0.9771, 0.9119, 0.1168], ["O", 0.5977, 0.1571, 0.8904], ["Zr", 0.0373, 0.2129, 0.4009], ["O", 0.5212, 0.8225, 0.8404], ["Zr", 0.1176, 0.5509, 0.3989], ["O", 0.4083, 0.8778, 0.3461], ["O", 0.9247, 0.2718, 0.1008], ["O", 0.9528, 0.0557, 0.4379], ["O", 0.9312, 0.0897, 0.7347], ["O", 0.763, 0.9178, 0.3452], ["Zr", 0.5514, 0.9827, 0.9348], ["Si", 0.2666, 0.3947, 0.8673], ["O", 0.4578, 0.623, 0.1179], ["O", 0.715, 0.7481, 0.4925], ["Zr", 0.5329, 0.4921, 0.7597], ["Zr", 0.763, 0.6353, 0.8895], ["O", 0.424, 0.0974, 0.041], ["O", 0.2599, 0.7, 0.0643], ["Zr", 0.7882, 0.8941, 0.1554], ["Zr", 0.2394, 0.8298, 0.4249], ["O", 0.1236, 0.3831, 0.8508], ["Zr", 0.2845, 0.5934, 0.6283], ["O", 0.8691, 0.3192, 0.7966], ["O", 0.4589, 0.4964, 0.5737], ["Zr", 0.2728, 0.1023, 0.9101], ["Zr", 0.4811, 0.4733, 0.4038], ["O", 0.0865, 0.146, 0.9354], ["O", 0.9057, 0.8614, 0.5718], ["O", 0.2112, 0.1687, 0.7431], ["Zr", 0.2838, 0.2807, 0.25], ["Zr", 0.7716, 0.0894, 0.4185], ["O", 0.3272, 0.4037, 0.7318], ["O", 0.3892, 0.1507, 0.5392], ["Si", 0.7839, 0.3817, 0.695], ["O", 0.6876, 0.9698, 0.7969], ["O", 0.4589, 0.2911, 0.3722], ["Zr", 0.0319, 0.0845, 0.0966], ["Si", 0.453, 0.1477, 0.4078], ["O", 0.0683, 0.7562, 0.939], ["Si", 0.8159, 0.6182, 0.1436], ["Zr", 0.7479, 0.1401, 0.7823], ["Zr", 0.0331, 0.235, 0.7855], ["O", 0.6761, 0.2563, 0.1073], ["O", 0.2844, 0.8076, 0.8485], ["O", 0.8459, 0.2514, 0.3817], ["O", 0.1743, 0.974, 0.5048], ["Zr", 0.7321, 0.8676, 0.6498], ["O", 0.9324, 0.5827, 0.4487], ["O", 0.5765, 0.0668, 0.396], ["Zr", 0.2891, 0.5284, 0.1298], ["O", 0.6752, 0.5797, 0.1641], ["O", 0.2169, 0.2596, 0.4174], ["O", 0.5294, 0.3853, 0.8914], ["O", 0.5884, 0.6126, 0.9014], ["Si", 0.5659, 0.6634, 0.205], ["O", 0.6176, 0.7996, 0.2174], ["O", 0.5195, 0.6471, 0.3433], ["O", 0.8622, 0.5028, 0.2337], ["O", 0.1503, 0.6531, 0.7327], ["O", 0.3982, 0.0233, 0.8056], ["O", 0.0699, 0.2191, 0.5863], ["O", 0.3222, 0.2742, 0.9325], ["Zr", 0.0996, 0.7641, 0.1162], ["O", 0.8612, 0.4043, 0.5784], ["O", 0.831, 0.132, 0.954], ["O", 0.6673, 0.9779, 0.0663], ["O", 0.8756, 0.7255, 0.2338], ["O", 0.3685, 0.1086, 0.2881], ["O", 0.5511, 0.8782, 0.5842]]}, "structure_after_r2scan": {"lattice_angstrom": [[11.03, 0.232, 0.231], [0.232, 11.33, -0.215], [0.231, -0.215, 11.039]], "sites_fractional": [["O", 0.2161, 0.0217, 0.0736], ["Zr", 0.0165, 0.9671, 0.6259], ["Zr", 0.3498, 0.9646, 0.1839], ["O", 0.073, 0.7462, 0.3714], ["Si", 0.1275, 0.7745, 0.8454], ["O", 0.0308, 0.392, 0.3248], ["O", 0.4282, 0.3674, 0.1511], ["Si", 0.8122, 0.2148, 0.0486], ["O", 0.4075, 0.6377, 0.7672], ["O", 0.7041, 0.477, 0.6687], ["Zr", 0.884, 0.7557, 0.404], ["O", 0.2862, 0.4532, 0.325], ["O", 0.8113, 0.7047, 0.7368], ["Zr", 0.8276, 0.4329, 0.3532], ["O", 0.1224, 0.5756, 0.1952], ["O", 0.2562, 0.6414, 0.4515], ["O", 0.1076, 0.1704, 0.2608], ["O", 0.7447, 0.2425, 0.6288], ["O", 0.8936, 0.549, 0.9944], ["Zr", 0.4023, 0.7118, 0.9526], ["O", 0.8481, 0.0808, 0.0909], ["O", 0.6542, 0.4554, 0.3978], ["Zr", 0.0292, 0.4309, 0.1009], ["O", 0.7774, 0.7437, 0.0353], ["O", 0.067, 0.8821, 0.7725], ["O", 0.3038, 0.5164, 0.9652], ["O", 0.2094, 0.8808, 0.2543], ["Zr", 0.5157, 0.2709, 0.0093], ["O", 0.4374, 0.8683, 0.0526], ["O", 0.2947, 0.7793, 0.6101], ["O", 0.1962, 0.3631, 0.1284], ["Zr", 0.404, 0.8579, 0.7202], ["Zr", 0.2428, 0.287, 0.6143], ["Zr", 0.5868, 0.8788, 0.4066], ["O", 0.737, 0.0144, 0.5984], ["O", 0.1638, 0.4693, 0.5554], ["O", 0.9882, 0.9216, 0.1575], ["O", 0.6007, 0.141, 0.882], ["Zr", 0.0225, 0.2416, 0.4328], ["O", 0.5253, 0.8138, 0.8441], ["Zr", 0.1097, 0.5466, 0.3964], ["O", 0.409, 0.8818, 0.3668], ["O", 0.9325, 0.2804, 0.1006], ["O", 0.9476, 0.0815, 0.4759], ["O", 0.9353, 0.0967, 0.7355], ["O", 0.7706, 0.9382, 0.3351], ["Zr", 0.5548, 0.9745, 0.9424], ["Si", 0.2537, 0.4027, 0.8918], ["O", 0.4902, 0.6185, 0.0769], ["O", 0.7099, 0.7577, 0.4772], ["Zr", 0.53, 0.4926, 0.7507], ["Zr", 0.7985, 0.5692, 0.8333], ["O", 0.4266, 0.1085, 0.0443], ["O", 0.2763, 0.7065, 0.1041], ["Zr", 0.7969, 0.8953, 0.139], ["Zr", 0.242, 0.8225, 0.4306], ["O", 0.1051, 0.3913, 0.9107], ["Zr", 0.2677, 0.5959, 0.6387], ["O", 0.8885, 0.3943, 0.7619], ["O", 0.4396, 0.4909, 0.5763], ["Zr", 0.2716, 0.1138, 0.919], ["Zr", 0.4773, 0.4614, 0.4023], ["O", 0.0799, 0.142, 0.9481], ["O", 0.9056, 0.8436, 0.568], ["O", 0.2016, 0.1889, 0.7632], ["Zr", 0.2758, 0.279, 0.2637], ["Zr", 0.7725, 0.101, 0.4412], ["O", 0.2921, 0.4188, 0.748], ["O", 0.3827, 0.1642, 0.5583], ["Si", 0.8071, 0.3707, 0.6422], ["O", 0.7155, 0.9462, 0.8166], ["O", 0.4603, 0.2865, 0.3803], ["Zr", 0.0388, 0.0885, 0.1196], ["Si", 0.446, 0.1519, 0.4243], ["O", 0.0674, 0.7555, 0.9793], ["Si", 0.8241, 0.6256, 0.1159], ["Zr", 0.7456, 0.1152, 0.7663], ["Zr", 0.0155, 0.2433, 0.8072], ["O", 0.6807, 0.2699, 0.09], ["O", 0.2688, 0.8128, 0.8678], ["O", 0.832, 0.2426, 0.3526], ["O", 0.1653, 0.9589, 0.5245], ["Zr", 0.7261, 0.8381, 0.6602], ["O", 0.9152, 0.5861, 0.4285], ["O", 0.574, 0.0718, 0.4165], ["Zr", 0.3195, 0.5295, 0.1534], ["O", 0.6926, 0.5809, 0.1723], ["O", 0.2078, 0.2626, 0.4356], ["O", 0.5324, 0.368, 0.8628], ["O", 0.6269, 0.5848, 0.8695], ["Si", 0.5661, 0.6544, 0.195], ["O", 0.604, 0.7849, 0.242], ["O", 0.4672, 0.602, 0.2919], ["O", 0.8874, 0.5096, 0.1997], ["O", 0.1363, 0.6535, 0.7602], ["O", 0.3916, 0.0132, 0.8147], ["O", 0.061, 0.2548, 0.6174], ["O", 0.3261, 0.2828, 0.9351], ["Zr", 0.1015, 0.7641, 0.158], ["O", 0.8908, 0.3825, 0.521], ["O", 0.8335, 0.2186, 0.9013], ["O", 0.6476, 0.9736, 0.0882], ["O", 0.8904, 0.7263, 0.213], ["O", 0.3677, 0.1093, 0.3052], ["O", 0.5438, 0.869, 0.5958]]}, "run_times": ["r²SCAN and HSE06 on the channel's crystal in our DFT code (8 atoms): 28 s on 16 vCPUs (AMD EPYC).", "melt, quench and vibrations of the glass with PET-MAD, 6 runs (105 atoms): 1,976 to 2,163 s each on 4 vCPUs (AMD EPYC).", "r²SCAN relaxation of the glass in our DFT code, 6 runs (105 atoms): 172 to 545 s each on 16 vCPUs (AMD EPYC, Intel Xeon).", "levels of the glass in our DFT code, once with HSE06 and twice with dielectric-dependent PBE0, 6 runs (105 atoms): 219 to 463 s each on 16 vCPUs (AMD EPYC, Intel Xeon).", "melt and quench of the insulator on the channel with PET-MAD, 10 runs (235 atoms): 772 to 1,192 s each on 16 vCPUs (AMD EPYC, Intel Xeon).", "r²SCAN relaxation of the stack in our DFT code, 10 runs (235 atoms): 245 to 734 s each on 16 vCPUs (AMD EPYC, Intel Xeon)."]}